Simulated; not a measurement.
{"formula": "LiTeO2Br", "space_group": "P2_1/m", "property": "relaxed structure and formation energy", "method": {"name": "r²SCAN+rVV10", "program": "our DFT code", "known_error": "On layered crystals in our tests, it missed measured formation enthalpies by 0.08 eV per atom and volumes by 1.9% on average. Its competing phases and elements may have used any of our builds. Put on one zero, their energies agreed within 0.13 meV per atom in nine of ten, but about one magnetic run in fifty ended in another state."}, "notes": ["A learned potential took the relaxation's first steps, and DFT finished it. No distortion of lower symmetry was looked for, except any that an order of spins or orbitals brings, so the crystal may be unstable against one.", "The values with spin–orbit coupling rest on a further run, with no atom moved. All the others leave it out. In our tests on six compounds, our DFT code and VASP differed by 0.01 eV per atom on average in the coupling's effect on the formation energy.", "The hull is built from a list of measured and predicted phases of these elements, in the same method. Most of those were relaxed by a learned potential and then loosely by DFT, which in a few left the potential's cell as it was.", "A label such as O1 counts that element's sites, in the structure's order.", "The formation energy is relative to bcc Li, trigonal Te, solid Br₂ and O₂ molecules.", "Our list of phases has no other structure of this formula, so none was compared.", "The gap in r²SCAN+rVV10 is typically 20 to 30% too narrow, by our tests."], "values": {"formation_energy_eV_per_atom": -1.379, "energy_above_hull_meV_per_atom": 0, "cohesive_energy_eV_per_atom": 3.64, "band_gap_eV": 2.94, "gap_is_direct": false, "least_direct_gap_eV": 3.27, "density_g_per_cm3": 4.8, "volume_Å3_per_atom": 17.06, "magnetic_order": "none", "formation_energy_with_spin_orbit_eV_per_atom": -1.366, "band_gap_with_spin_orbit_eV": 2.85, "least_direct_gap_with_spin_orbit_eV": 3.19, "dimensions_of_bonding": 2, "is_polar": false, "nearest_neighbours_Å": {"Te–O": 1.85, "Li–O": 1.97, "Li–Br": 2.63}, "neighbours": {"Li": "4 O (1 at 1.97, 2 at 2.13 and 1 at 2.47 Å) and 1 Br at 2.63 Å [distorted LiO₄Br square pyramid]", "Te": "4 O (1 at 1.85, 1 at 2.07 and 2 at 2.14 Å) and 2 Br at 3.08 Å", "Br": "1 Li at 2.63 Å and 2 Te at 3.08 Å", "O1": "1 Te at 1.85 Å and 3 Li (1 at 1.97 and 2 at 2.13 Å)", "O2": "3 Te (1 at 2.07 and 2 at 2.14 Å) and 1 Li at 2.47 Å"}, "shortest_distances_of_other_pairs_Å": {"Li–Li": 2.79}, "lowest_mixture_of_other_formulas": [{"formula": "Te6O11Br2", "space_group": "Cmcm", "share_of_atoms": 0.475, "formation_energy_eV_per_atom": -1.043, "structure_is_from": "the Materials Project"}, {"formula": "LiBr", "space_group": "Fm-3m", "share_of_atoms": 0.3, "formation_energy_eV_per_atom": -1.736, "structure_is_from": "the Materials Project"}, {"formula": "Li2Te2O5", "space_group": "P2_1/c", "share_of_atoms": 0.225, "formation_energy_eV_per_atom": -1.579, "structure_is_from": "the Materials Project"}], "energy_above_that_mixture_meV_per_atom": -7}, "structure": {"cell": {"a": 6.041, "b": 3.99, "c": 7.105, "beta": 95.04}, "sites": [["Li", "2e", 0.1032, 0.25, 0.4013], ["Te", "2e", 0.1795, 0.25, 0.8847], ["Br", "2e", 0.5067, 0.25, 0.2877], ["O", "2e", 0.0046, 0.25, 0.6578], ["O", "2e", 0.9351, 0.25, 0.0715]], "relaxed_in": "r²SCAN+rVV10", "before_relaxation": {"source": "a calculated one from the Alexandria database", "space_group": "P2_1/m", "cell": {"a": 6.245, "b": 4.045, "c": 7.185, "beta": 92.41}, "sites": [["Li", "2e", 0.0938, 0.25, 0.3895], ["Te", "2e", 0.1805, 0.25, 0.8816], ["Br", "2e", 0.4949, 0.25, 0.2744], ["O", "2e", 0.0167, 0.25, 0.6571], ["O", "2e", 0.9368, 0.25, 0.0758]]}}, "notes_on_the_results": {"notes": ["Through its 1 Br and 4 O, Li shares edges with 2 Li and 2 Te, and corners with 2 Li (Li–O–Li 139°) and 4 Te. Through its 2 Br and 4 O, Te shares edges with 2 Li and 4 Te, and corners with 4 Li.", "The strongest bonds, judged by their lengths, form layers, and the shortest contact between those is Te–Br at 3.08 Å.", "The relaxed crystal is itself among the listed phases, one from Alexandria.", "No moments survive from a start with parallel spins.", "The band gap is indirect, from the zone-boundary point k = (0.5, 0, −0.5) to a point near k = (0.21, 0.32, 0.36). The least direct gap lies at a point near k = (0.03, 0.31, 0.22). Here k is in the reciprocal axes of the conventional cell."]}, "run_times": {"relaxation_and_ground_state": ["The learned potential PET-MAD, first guess at the structure, which DFT may not use (10 atoms): 11 s on 4 vCPUs (AMD EPYC).", "Our DFT code, r²SCAN+rVV10 single point, 2 runs (10 atoms): 8 s (36 k-points) and 13 s (60 k-points, spin-polarised) on 4 vCPUs (Intel Xeon).", "Our DFT code, r²SCAN+rVV10 relaxation, 2 runs (10 atoms): 15 s (60 k-points, 9 steps) and 21 s (240 k-points, 2 steps) on 4 vCPUs (Intel Xeon).", "Our DFT code, r²SCAN+rVV10 single point with band energies, 3 runs (10 atoms, 60 k-points): from 5 s (bands at 55 k-points) to 10 s (bands at 126 k-points) on 4 vCPUs, summing to 24 s.", "Our DFT code, r²SCAN+rVV10+SOC single point with band energies (10 atoms, 36 k-points, bands at 16 k-points): 10 s on 4 vCPUs (AMD EPYC 9R45).", "Together these used 6.8 vCPU-minutes."]}}